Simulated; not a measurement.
{"fragment": "Al(N(CH3)2)3", "formula": "AlC6H18N3", "covered_by": "I*, 11 in the cell, or 5.4 a nm²", "face": "Al₃Sc(111)", "about": "Part of a network of reactions for the thermal atomic layer deposition of Al3Sc on itself. The slab was cut from the crystal at rev-vdW-DF2's lattice (a = 4.094 Å), and is 7.3 Å thick, with its lowest 50% of atoms held and Al and Sc outermost. In rev-vdW-DF2 it had the lowest surface energy of 9 endings of 5 low-index faces that aren't polar, each in its smallest cell, at chemical potentials midway between those of the film's equilibria with its two neighbouring solids. In rev-vdW-DF2's tests of this slab with Cl, CO and an adatom, a finer k-mesh than the energies' moved an energy of adsorption by up to 0.03 eV (2.3%), a wider cell (where the site was the same) by 0.04 eV (2.8%), and more held layers by 0.11 eV (7.6%), where the percentages are of those energies' mean size.", "method": "Plane-wave PAW DFT in our DFT code. rev-vdW-DF2 made the structures and vibrations, from starts that learned potentials proposed, and r²SCAN+rVV10, optB88-vdW and RPBE are single points on those structures. optB88-vdW is close kin to rev-vdW-DF2, so their agreement shows little. RPBE has no dispersion, so it binds large fragments too weakly, to the slab and to each other. A star marks what is adsorbed. Energies are electronic, with no zero-point energy unless they say so. PET-MAD ran with D3 dispersion. The slab is Al84Sc28, with its lowest 56 atoms held, in a cell of 2.03 nm² by 27.5 Å, with a dipole correction. Its k-mesh is 2×2 shifted for structures and 2×2 shifted for energies, which are extrapolated from a Gaussian smearing of 0.2 eV. Each energy had a search for lower electronic states. rev-vdW-DF2's also tested for a magnet, and the other methods have spin only where it found one. In a bond or a structure the slab's atoms are marked (s) and the layer's (l), and z is from the slab's highest atom under the layer alone. Atoms count as bonded within 1.22 times the sum of their covalent radii plus 0.1 Å, and hollows of different stacking aren't told apart. Wavenumbers are with the slab held still, so by the reduced mass the stretch of a bond to one of its atoms is too low, by up to about half where that atom is much the lighter. The layer is held still too, so the stretch of a heavy atom's bond to one of its light atoms can be several times too low. The layer's copies are spectators, and whatever the equation names is added to them. Every structure has that same count, which stay whole on the slab but are arranged anew, and its energy is taken against the layer alone, as its own search arranged it, which needn't be the lowest way. What is added can squeeze the spectators into the rest of a small cell, which can cost more than on a wide face at this coverage. Only a metal atom that is added, bare or in a complex, may bond to spectators, and not if one of its ligands is their like. Any other bond to one counts as another species, and so as another step. Whether such a layer would form, or last at a process's temperature, isn't tested here.", "the_layer_alone_in_rev-vdW-DF2": {"copies_by_their_bonds": {"I to 2 Al and 1 Sc": 6, "I to 1 Al and 1 Sc": 5}}, "known_errors": ["Against 9 binding energies of H, O and small molecules on Ru, Rh and Ir, derived from measurements, the mean absolute error was 0.33 eV (29% of the mean size) in rev-vdW-DF2, 0.49 (43%) in r²SCAN+rVV10, 0.33 (29%) in optB88-vdW and 0.29 (25%) in RPBE. In rev-vdW-DF2, all of them were too strong. RPBE's error is mostly that of NH₃ and two alkanes, which it binds too weakly or not at all. In rev-vdW-DF2, 7 differences between them of over 0.2 eV (0.61 on average) were 25% off, and 100% had the right sign. So rev-vdW-DF2 missed our pass mark (0.2 eV and 25%, with differences under 50% off and 85% right in sign). Trends between faces are barely tested. No measured case had a halogen, a precursor or a large ligand, or was on Mo or a compound.", "In all 26 whole reactions that were checked against tabulated enthalpies (of metal halides, carbonyls and RuO₄), all four methods put the way from the gaseous precursor to the film too far uphill, by a mean 1.6 to 1.9 eV a molecule (47% to 57% of the mean size). Their spread doesn't show this error, and how it's shared among the steps is unknown.", "That check is of clean faces. Among spectators only two values were checked, water's binding among O on Ru and CO's barrier to burning among O on Rh (with 0.44 of a layer, against the measured 0.5), and the mean absolute error was 0.18 eV (20% of the mean size) in rev-vdW-DF2, 0.33 (37%) in r²SCAN+rVV10, 0.18 (21%) in optB88-vdW and 0.27 (30%) in RPBE. These are too few for a pass.", "A lower arrangement may exist. A fragment that is no step's reactant has seldom had such a start.", "Of 161 random states and tops on covered faces, a search twice as long from another seed found one lower by over 0.1 eV for 29 (18%), by 1.12 eV at most, and only a higher one for 25. It found one for 1 of the 2 that had none.", "In 14 random cases with no spin in the narrower cells, VASP's r²SCAN+rVV10 gave the saddles' heights over their two ends within 0.008 eV of this program's on average (1.0% of their mean size), and 0.04 eV at worst."], "search": "The learned potential PET-MAD relaxed 56 starts, and then 96 changes to the lowest. The starts brought the free molecule down onto the layer or into a hole in it, or took its poses from the clean face, so a lower form may lie behind a barrier. Another learned potential relaxed the lowest again. DFT relaxed 4 of the proposed structures.", "reaction": "Al(N(CH3)2)3(g) → Al(N(CH3)2)3*", "its_energy_eV": {"covered": {"rev-vdW-DF2": -0.85, "r²SCAN+rVV10": -0.88, "optB88-vdW": -1.07, "RPBE": 1.66, "range": "2.73 eV, 245% of their mean size (0.22 eV without RPBE)", "signs": "differ, but only by RPBE's"}, "clean": {"rev-vdW-DF2": -2.03, "r²SCAN+rVV10": -2.13, "optB88-vdW": -2.14, "RPBE": -0.32}}, "rise_from_the_clean_face_eV": {"rev-vdW-DF2": 1.18, "r²SCAN+rVV10": 1.25, "optB88-vdW": 1.07, "RPBE": 1.98, "range": "0.91 eV, 66% of their mean size (0.18 eV without RPBE)", "signs": "agree"}, "entrance": {"about": "A rough estimate of what it costs to get through the layer. PET-MAD pressed the molecule through the layer onto the slab and lifted it off in several ways, and DFT relaxed only the highest point of the lowest one or two, with the height of its centre held and springs that keep its bonds from stretching far, which can raise it. A point whose layer then moved by over 0.8 Å is passed over, so the easiest way in may be lower. It lay 2.3 Å from the slab. That is no saddle, it includes any rearranging of the layer, and the factor has no entropy.", "above_the_free_molecule_eV": {"rev-vdW-DF2": 0.28, "r²SCAN+rVV10": 0.24, "optB88-vdW": 0.2, "RPBE": 3.06, "range": "2.86 eV, 303% of their mean size (0.08 eV without RPBE)", "signs": "agree"}, "°C": [200, 300, 400], "log10_Boltzmann_factor": {"rev-vdW-DF2": [-3.0, -2.4, -2.1], "r²SCAN+rVV10": [-2.6, -2.1, -1.8], "optB88-vdW": [-2.1, -1.8, -1.5], "RPBE": [-32.6, -26.9, -22.9], "range": [30.5, 25.1, 21.4], "range_without_RPBE": [0.9, 0.6, 0.6]}}, "in_rev-vdW-DF2": {"bonded": "N to 1 Al (×2); Al to a spectator's I", "bonded_on_the_clean_face": "Al to 2 Al and 1 Sc; N to 1 Sc; N to 1 Al", "bonds_to_the_slab_Å": {"N6–Al(s)": [2.08], "N24–Al(s)": [2.07]}, "own_bonds_Å": {"Al1–N6": 1.93, "C2–N6": 1.49, "N6–C7": 1.49, "Al1–N15": 1.81, "C11–N15": 1.45, "N15–C16": 1.46, "Al1–N24": 1.93, "C20–N24": 1.49, "N24–C25": 1.49}, "bader_charge_e": -0.24, "bader_charges_e": {"Al1": 2.38, "C2": 0.25, "N6": -1.49, "C7": 0.26, "C11": 0.35, "N15": -1.4, "C16": 0.35, "C20": 0.25, "N24": -1.49, "C25": 0.27}, "work_function_eV": {"the_layer_alone": 4.62, "with_it": 4.24}, "to_the_nearest_spectators_Å": ["Al1–I(l) 2.56", "H8–I(l) 2.72", "H26–I(l) 2.78"], "structure_Å": "Al1 0.00 0.00 3.57; C2 2.71 0.43 3.25; H3 2.54 1.47 2.93; H4 2.70 0.39 4.35; H5 3.70 0.11 2.89; N6 1.65 -0.46 2.69; C7 1.97 -1.85 3.09; H8 2.90 -2.20 2.62; H9 1.18 -2.55 2.79; H10 2.12 -1.91 4.18; C11 0.30 -1.31 6.15; H12 -0.52 -1.51 6.87; H13 1.23 -1.22 6.75; H14 0.40 -2.21 5.52; N15 0.05 -0.11 5.37; C16 -0.10 1.03 6.26; H17 0.81 1.19 6.87; H18 -0.94 0.88 6.97; H19 -0.30 1.96 5.70; C20 -2.70 -0.33 3.13; H21 -2.79 0.66 2.69; H22 -3.55 -0.95 2.79; H23 -2.76 -0.24 4.23; N24 -1.42 -1.00 2.74; C25 -1.52 -2.36 3.34; H26 -2.47 -2.82 3.02; H27 -0.70 -3.01 3.01; H28 -1.53 -2.30 4.44; Al(s) 1.58 -0.15 0.63; Al(s) -1.28 -1.00 0.67; I(l) -0.42 2.41 2.80; I(l) 5.57 -2.16 2.13; I(l) -2.45 -5.45 2.14"}, "notes": ["Al(N(CH3)2)3* is bound differently on the clean face (Al to 2 Al and 1 Sc; N to 1 Sc; N to 1 Al), so the two faces' values are of unlike states."], "notes_on_the_results": {"doubts": ["Al(N(CH3)2)3*, with the layer, moves an atom of the slab by about 0.82 Å, so it doesn't simply lie on the face as that was cut."]}, "run_times": ["a search for a fragment's layers with the learned potential PET-MAD (133 atoms): 2,016 s on 16 vCPUs (AMD EPYC).", "anneals by molecular dynamics, and relaxations with a learned potential, and not DFT (123 atoms): 58 s on one shared H100.", "relaxations with a learned potential, and not DFT, 2 runs (123 to 151 atoms): 1 to 6 s each on one shared H100.", "rev-vdW-DF2 relaxation of a slab in our DFT code, 9 runs (123 to 151 atoms): 94 to 931 s each on 16 vCPUs (AMD EPYC, Intel Xeon).", "rev-vdW-DF2 single point on a slab in our DFT code, with a search for lower electronic states, 5 runs (123 to 151 atoms): 33 to 271 s each on 16 vCPUs (AMD EPYC, Intel Xeon).", "a search for a fragment's poses with the learned potential PET-MAD (140 atoms): 1,860 s on 16 vCPUs (Intel Xeon).", "a search for a fragment's poses among spectators with the learned potential PET-MAD (151 atoms): 1,763 s on 16 vCPUs (AMD EPYC).", "r²SCAN+rVV10 single point on a slab in our DFT code, with a search for lower electronic states, 3 runs (123 to 151 atoms): 208 to 456 s each on 16 vCPUs (Intel Xeon).", "optB88-vdW single point on a slab in our DFT code, with a search for lower electronic states, 3 runs (123 to 151 atoms): 118 to 160 s each on 16 vCPUs (Intel Xeon).", "RPBE single point on a slab in our DFT code, with a search for lower electronic states, 3 runs (123 to 151 atoms): 56 to 132 s each on 16 vCPUs (AMD EPYC, Intel Xeon).", "rev-vdW-DF2 force constants of an adsorbate by finite differences in our DFT code, 5 runs (151 atoms): 830 to 1,931 s each on 16 vCPUs (AMD EPYC, Intel Xeon).", "rev-vdW-DF2 relaxation with a molecule's height held in our DFT code, with the learned potential PET-MAD choosing the steps (151 atoms): 144 s on 16 vCPUs (Intel Xeon)."]}